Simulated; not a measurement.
{"formula": "C18H18Eu2N2O22", "space_group": "P-1", "property": "band gap and magnetic moments under pressure", "method": {"name": "r²SCAN+rVV10, from cells of slightly less and more volume with the shape and atoms relaxed, at 0 K", "program": "dft", "known_error": "In our tests of r²SCAN on nine mostly stiff crystals without moments, the gap's dE/d ln V was on average 1.0 eV from the measured one and its dE/dP 7 meV per GPa, though a soft crystal's error per GPa can be many times that, and those tests say nothing of a magnet's slopes."}, "notes": ["Its molecules, chains or layers are only weakly bound to one another, so the modulus, and any slope per GPa, is rough.", "The remaining notes are on the crystal's structure and ground state.", "r²SCAN puts Eu's filled 4f levels too high, which narrows the gap of a compound of divalent Eu or closes it, and its volume can be 5% too small. It also binds trivalent Eu too weakly, by about 0.6 eV for each Eu atom beyond its usual error, in our test against measurement.", "Beside the open 4f shell of trivalent Ce, Eu or Yb, the gap in r²SCAN+rVV10 usually opens at the 4f levels, and was 4 to 8 times too narrow in our tests on five oxides.", "r²SCAN+rVV10 can choose the wrong magnetic order, or give one to a crystal that really has none."], "caution": "Some of these results are doubtful; see the notes after them.", "structure": {"cell": {"a": 7.596, "b": 8.03, "c": 10.493, "alpha": 104.2, "beta": 101.05, "gamma": 92.85}, "sites": [["N", "2i", 0.163, 0.1138, 0.1783], ["H", "2i", 0.1258, 0.1281, 0.2723], ["H", "2i", 0.1379, 0.3701, 0.1865], ["H", "2i", 0.1847, 0.8558, 0.1684], ["H", "2i", 0.2646, 0.6775, 0.9701], ["H", "2i", 0.3291, 0.059, 0.8526], ["H", "2i", 0.302, 0.6048, 0.3464], ["H", "2i", 0.3129, 0.6061, 0.2001], ["H", "2i", 0.3812, 0.6928, 0.7793], ["H", "2i", 0.4623, 0.6936, 0.6524], ["Eu", "2i", 0.3028, 0.3168, 0.6282], ["C", "2i", 0.009, 0.0011, 0.4285], ["C", "2i", 0.0472, 0.5008, 0.4407], ["C", "2i", 0.1778, 0.2516, 0.1302], ["C", "2i", 0.2014, 0.9563, 0.1179], ["C", "2i", 0.2416, 0.2349, 0.0127], ["C", "2i", 0.258, 0.931, 0.9963], ["C", "2i", 0.2724, 0.3908, 0.9624], ["C", "2i", 0.2814, 0.0746, 0.9456], ["C", "2i", 0.477, 0.9526, 0.5521], ["O", "2i", 0.0446, 0.4694, 0.6621], ["O", "2i", 0.0581, 0.1257, 0.6662], ["O", "2i", 0.094, 0.1365, 0.4205], ["O", "2i", 0.2103, 0.472, 0.4559], ["O", "2i", 0.2278, 0.5315, 0.0266], ["O", "2i", 0.2901, 0.7774, 0.9276], ["O", "2i", 0.3434, 0.3735, 0.8622], ["O", "2i", 0.3588, 0.6686, 0.2943], ["O", "2i", 0.385, 0.0258, 0.6316], ["O", "2i", 0.4376, 0.6224, 0.7121], ["O", "2i", 0.4637, 0.1919, 0.4519]], "relaxed_in": "r²SCAN+rVV10", "starting_structure": "a measured one from the Crystallography Open Database"}, "values": {"gap_slope_with_pressure_meV_per_GPa": 29.1, "gap_slope_with_log_volume_eV": -0.6, "least_direct_gap_slope_with_log_volume_eV": -0.59, "log_moment_slope_with_log_volume": 0.06, "hydrostatic_bulk_modulus_GPa": 20.7}, "ground_state": {"method": "r²SCAN+rVV10", "program": "dft", "energy_above_hull_meV_per_atom": 115, "band_gap_eV": 0.5, "magnetic_order": "ferromagnetic", "kind_of_order_is_decided_in_this_method": false}, "notes_on_the_results": {"notes": ["With 2% less and more volume (steps of 0.02 in ln V), and the shape and atoms relaxed, in the same magnetic order, the pressure changes by +0.45 and −0.38 GPa, which is a bulk modulus of 20.7 GPa. Each 1% of volume changes a by 0.42%, b by 0.12% and c by 0.26%, and the angles too.", "The r²SCAN+rVV10 gap changes by +10 meV when squeezed and by −14 meV when stretched, so dE/d ln V is −0.60 eV and dE/dP is 29.1 meV per GPa.", "The gap stays direct, so the least direct gap has nearly the same slope.", "The integral of the spin density's size, which is 0.20 μB per atom, changes by −0.11% when squeezed and by +0.11% when stretched, so d ln m/d ln V is 0.06. The net moment doesn't change.", "A slope of under 1 eV in the volume is within the method's error, so even its sign is unsure.", "The remaining notes are on the crystal's structure and ground state.", "Its Eu has a moment of about 6 μB, which marks it as trivalent, or nearly so. The real trivalent ion has no moment in its ground state, since its orbital moment, which is left out here, cancels its spin. r²SCAN+rVV10 also puts its one empty majority-spin 4f level at or just above the Fermi level, which closes any real gap or makes it far too narrow.", "The magnetic order is undecided, since the lowest states are too close to rank with confidence."]}, "run_times": {"this_property": ["r²SCAN+rVV10 relaxation in a fixed cell, 11 runs (62 atoms, 75 k-points, spin-polarised): from 2.1 min (1 step) to 8.6 min (9 steps) on 16 vCPUs, summing to 53 min.", "r²SCAN+rVV10 single point with band energies, 3 runs (62 atoms, 75 k-points, spin-polarised): from 46 s (bands at 38 k-points) to 2.5 min (bands at 51 k-points) on 16 vCPUs, summing to 4.1 min.", "Together these used 15 vCPU-hours."]}}